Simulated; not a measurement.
{"material": "amorphous SiO₂/largely crystalline HfO₂ with an oxide layer of 50% Ba and 50% Sr", "family": "dipole layers between amorphous silica and largely crystalline hafnia", "design": {"dopant": "Ba", "codopant": "Sr", "share": 50}, "added_cations_1e14_per_cm2": {"Ba": 3.63, "Sr": 3.63}, "method": "Learned potentials made this structure. NEP89 quenched the two films, and PET-MAD relaxed them, and then, with every mass set to 25 u, melted the middle of the stack at 5000 K, held it at 3200 K for 4.5 ps, cooled it to 1400 K in 9 ps and then to 100 K, and relaxed it. r²SCAN at 500 eV (PAW, Γ point, dipole correction) then relaxed it for up to 12 steps, towards 0.12 eV/Å. Atoms tagged 0 stayed where the potentials put them, and those tagged 2 moved as one body. The undoped stacks' and crystalline oxides' values were calculated beforehand in the DFT code, with the same PAW files. A threshold shift is the vacuum step of a blank, which is the same stack with a layer of HfO₂, less this stack's.", "check_against_measurements": "This method missed its check: for six elements, differences between mean shifts were 0.32 V off, where 0.25 was allowed and predicting no change gives 0.44. That supports a large change's direction, and not its size. The other quantities are unchecked. No measured shift was compared for Ba. Measured with Sr alone, in other stacks: the most negative of five caps of unknown dose (Kirsch et al., Applied Physics Letters, 2008), whose shifts were 0.25 to 0.6 V in size (Sivasubramani et al., VLSI Symposium 2007).", "limits": "There is no silicon channel, gate metal or fixed charge, and the layer was put at the interface by hand. The potentials have no explicit long-range electrostatics. PET-MAD's energies favour large dipoles more than r²SCAN's do, so it probably exaggerates differences between layers. The slab's free faces can set its gap. The melt's height is fixed by an assumed volume for each oxide, which the added thickness mostly repeats.", "note": "This is one small glass. Its step scatters from glass to glass by 0.6 to 1.2 V, depending on the layer, so only the mean of many is a prediction. A state's shares are as the DFT code divides it among the atoms, and another division would give other shares.", "zero_of_the_shifts": "The blank only adds HfO₂ to HfO₂, which should shift nothing, yet its vacuum step lies 0.26 ± 0.05 V from that of the stack with no layer, for an unknown cause. So the zero of these shifts is unsure by about that much, and those from the blank were mostly more negative than the measured ones.", "threshold_shift_of_all_cells_V": {"mean": -1.174, "standard_error": 0.09, "cells": 127, "mean_from_the_stack_with_no_layer": -0.912}, "r2SCAN": {"vacuum_step_hafnia_less_silica_eV": -2.857, "slab_gap_eV": 2.903, "highest_filled_state_shares": {"Si": 0.04, "O": 0.94, "Hf": 0.0, "Ba": 0.0, "Sr": 0.01}, "lowest_empty_state_shares": {"Si": 0.0, "O": 0.41, "Hf": 0.59, "Ba": 0.0, "Sr": 0.0}, "threshold_shift_V": 2.006, "largest_force_left_eV_per_angstrom": 0.095, "dopants": {"Ba": {"effective_coordination_number": 6.37, "oxygen_bond_angstrom": 2.75, "share_of_its_oxygens_on_Si": 0.35, "share_of_its_oxygens_on_Hf": 0.73}, "Sr": {"effective_coordination_number": 4.75, "oxygen_bond_angstrom": 2.501, "share_of_its_oxygens_on_Si": 0.71, "share_of_its_oxygens_on_Hf": 0.29}}, "Si_O_Si_bridges": 42, "oxygens_on_one_Si": 12, "O_O_bonds": 0}, "structure_from_the_learned_potentials": {"cell_angstrom": [10.5, 10.5, 30.0], "elements": "Si O Si O O O O O O Si O O O O Si Si O Si O Si O O O O Si O Si Si O O Si O O Si Si Si O O O Si O Si O O O Si Si Si Si O O O O O O O O O O O Si Si O O Si O O Si O O O O O O O Hf Hf O O Hf O O O Hf O O Hf O Hf O O Hf O Hf O O Hf Hf O O Hf O O Hf O O O O Hf Hf Hf O O O O O Hf O Hf O O O O O O O O Hf Hf O O O Hf Hf Hf O O O O O O Hf Hf O O O O Ba O O Sr O Sr O Ba Ba Sr Ba O Sr", "tags": "0001010000110101000111100111100111110110010100100001100100011101111000111121211111212121212121111122121121212222111221222221121112212212122212221111111111111111", "positions_angstrom": [[9.522, 5.212, 6.713], [1.116, 10.161, 7.923], [8.882, 2.516, 6.706], [1.538, 10.05, 12.006], [2.77, 6.05, 5.88], [7.825, 3.885, 13.085], [8.828, 3.955, 5.929], [6.67, 3.954, 9.279], [2.35, 8.626, 5.998], [1.227, 9.735, 6.334], [10.117, 5.318, 12.735], [8.233, 7.084, 13.183], [7.623, 1.512, 6.439], [4.553, 8.192, 10.432], [9.323, 7.994, 6.653], [3.314, 4.518, 9.482], [2.025, 3.406, 5.618], [4.542, 7.228, 9.164], [2.175, 1.933, 7.669], [2.843, 0.387, 11.486], [8.664, 1.37, 10.659], [0.584, 1.756, 9.757], [3.093, 1.855, 12.159], [5.944, 7.46, 8.345], [6.15, 8.318, 6.965], [4.107, 10.061, 12.069], [9.5, 6.776, 12.276], [10.123, 8.029, 9.734], [2.807, 0.441, 9.87], [8.635, 5.38, 8.081], [1.447, 2.0, 6.211], [7.193, 9.736, 11.006], [5.742, 2.167, 11.295], [8.337, 9.861, 16.419], [9.417, 3.826, 13.126], [9.872, 2.436, 10.622], [1.71, 0.561, 5.491], [4.177, 3.146, 9.634], [9.879, 9.749, 17.088], [3.375, 7.465, 6.449], [9.518, 6.581, 5.87], [4.673, 2.366, 12.536], [7.717, 8.217, 6.545], [4.41, 5.732, 9.749], [3.365, 7.484, 8.074], [2.111, 4.739, 6.594], [1.419, 8.418, 11.839], [8.258, 4.146, 9.056], [6.875, 0.624, 7.605], [3.033, 4.495, 7.89], [9.944, 7.774, 8.159], [0.203, 7.836, 12.758], [10.322, 2.769, 12.178], [5.924, 9.937, 7.057], [8.842, 2.826, 8.304], [9.686, 9.51, 10.174], [4.935, 7.755, 5.994], [0.576, 4.932, 7.093], [10.242, 9.147, 5.964], [1.164, 7.968, 10.296], [8.297, 10.369, 10.094], [5.693, 2.674, 9.711], [5.98, 1.523, 8.597], [9.314, 6.936, 10.666], [4.292, 8.442, 12.001], [9.212, 3.949, 10.354], [5.016, 10.285, 16.549], [1.67, 0.915, 8.821], [10.326, 1.927, 6.334], [8.086, 10.448, 8.45], [2.116, 4.596, 10.487], [5.367, 7.958, 13.05], [4.472, 3.874, 13.011], [8.134, 0.509, 15.342], [1.455, 4.648, 24.505], [1.397, 10.185, 17.632], [8.46, 6.093, 22.975], [4.539, 3.509, 20.358], [0.111, 1.221, 18.708], [10.172, 7.395, 20.26], [8.604, 1.245, 20.609], [1.5, 0.987, 20.925], [6.703, 2.257, 22.499], [10.487, 2.434, 20.327], [1.448, 2.204, 24.442], [4.846, 6.333, 20.804], [3.204, 3.5, 24.081], [1.546, 6.338, 20.738], [6.705, 3.507, 24.085], [6.266, 1.873, 18.587], [4.958, 9.898, 24.501], [3.197, 1.895, 20.346], [10.202, 7.5, 22.484], [3.778, 4.705, 16.356], [6.889, 6.556, 18.572], [3.282, 0.65, 18.709], [5.363, 0.161, 18.487], [9.11, 10.266, 19.228], [6.708, 10.227, 22.688], [8.461, 9.905, 24.499], [6.404, 2.614, 20.402], [3.208, 4.971, 22.689], [8.531, 4.692, 16.824], [6.679, 7.435, 20.286], [10.204, 10.226, 22.678], [2.414, 8.638, 17.651], [3.203, 2.25, 22.494], [8.488, 6.297, 20.834], [4.958, 0.842, 22.979], [10.208, 8.754, 24.067], [1.456, 0.838, 22.967], [10.197, 2.254, 22.488], [9.893, 6.65, 18.485], [7.538, 10.158, 17.881], [7.355, 4.135, 19.965], [8.456, 2.212, 24.451], [4.958, 6.089, 22.978], [4.275, 2.754, 16.383], [3.209, 8.752, 24.072], [6.718, 7.505, 22.493], [3.211, 7.498, 22.489], [3.21, 10.223, 22.681], [4.952, 4.65, 24.509], [0.364, 9.191, 19.579], [5.522, 8.87, 19.371], [1.457, 7.457, 24.437], [4.974, 0.89, 20.799], [3.246, 5.121, 20.13], [8.469, 5.196, 18.694], [8.468, 7.461, 24.45], [6.707, 4.978, 22.696], [9.94, 3.871, 19.199], [8.456, 0.846, 22.973], [1.457, 6.084, 22.971], [3.937, 1.065, 15.53], [4.951, 2.207, 24.455], [8.365, 8.726, 20.235], [4.963, 7.458, 24.448], [8.457, 4.655, 24.506], [10.207, 4.972, 22.685], [2.105, 4.825, 15.45], [6.713, 8.755, 24.077], [10.203, 3.501, 24.077], [1.459, 9.898, 24.492], [5.235, 5.662, 15.545], [2.817, 7.768, 12.351], [3.459, 5.386, 18.228], [0.456, 3.172, 16.74], [7.861, 8.427, 15.847], [9.927, 3.518, 14.609], [5.73, 7.662, 16.774], [1.926, 3.468, 20.108], [2.008, 4.281, 12.756], [2.037, 0.733, 16.015], [9.814, 6.655, 15.674], [7.228, 2.913, 15.455], [7.278, 9.455, 13.298], [3.02, 8.687, 20.258], [5.039, 1.436, 13.866], [6.118, 5.663, 13.086]]}, "structure_after_r2SCAN": {"cell_angstrom": [10.5, 10.5, 30.0], "elements": "Si O Si O O O O O O Si O O O O Si Si O Si O Si O O O O Si O Si Si O O Si O O Si Si Si O O O Si O Si O O O Si Si Si Si O O O O O O O O O O O Si Si O O Si O O Si O O O O O O O Hf Hf O O Hf O O O Hf O O Hf O Hf O O Hf O Hf O O Hf Hf O O Hf O O Hf O O O O Hf Hf Hf O O O O O Hf O Hf O O O O O O O O Hf Hf O O O Hf Hf Hf O O O O O O Hf Hf O O O O Ba O O Sr O Sr O Ba Ba Sr Ba O Sr", "tags": "0001010000110101000111100111100111110110010100100001100100011101111000111121211111212121212121111122121121212222111221222221121112212212122212221111111111111111", "positions_angstrom": [[9.522, 5.212, 6.713], [1.116, 10.161, 7.923], [8.882, 2.516, 6.706], [1.61, 10.079, 12.032], [2.77, 6.05, 5.88], [8.069, 3.849, 13.123], [8.828, 3.955, 5.929], [6.67, 3.954, 9.279], [2.35, 8.626, 5.998], [1.227, 9.735, 6.334], [10.294, 5.348, 12.572], [8.291, 7.0, 13.031], [7.623, 1.512, 6.439], [4.538, 8.189, 10.427], [9.323, 7.994, 6.653], [3.332, 4.523, 9.473], [2.025, 3.406, 5.618], [4.542, 7.228, 9.164], [2.175, 1.933, 7.669], [2.929, 0.383, 11.494], [8.667, 1.365, 10.65], [0.564, 1.755, 9.686], [3.258, 1.829, 12.191], [5.944, 7.46, 8.345], [6.15, 8.318, 6.965], [4.188, 10.041, 12.055], [9.598, 6.777, 12.178], [10.208, 8.08, 9.703], [2.815, 0.471, 9.883], [8.635, 5.38, 8.081], [1.447, 2.0, 6.211], [7.245, 9.698, 11.001], [5.842, 2.202, 11.266], [9.092, 9.707, 16.196], [9.653, 3.856, 13.006], [9.876, 2.423, 10.561], [1.71, 0.561, 5.491], [4.186, 3.146, 9.65], [10.636, 9.492, 16.845], [3.375, 7.465, 6.449], [9.518, 6.581, 5.87], [4.847, 2.297, 12.556], [7.717, 8.217, 6.545], [4.441, 5.726, 9.744], [3.365, 7.484, 8.074], [2.111, 4.739, 6.594], [1.492, 8.453, 11.834], [8.258, 4.146, 9.056], [6.875, 0.624, 7.605], [3.033, 4.495, 7.89], [9.944, 7.774, 8.159], [0.248, 7.872, 12.721], [10.446, 2.738, 12.064], [5.924, 9.937, 7.057], [8.842, 2.826, 8.304], [9.742, 9.546, 10.158], [4.935, 7.755, 5.994], [0.576, 4.932, 7.093], [10.242, 9.147, 5.964], [1.247, 8.036, 10.28], [8.324, 10.362, 10.082], [5.702, 2.679, 9.69], [5.98, 1.523, 8.597], [9.416, 6.95, 10.583], [4.361, 8.424, 12.01], [9.2, 3.944, 10.357], [5.868, 10.151, 16.314], [1.67, 0.915, 8.821], [10.326, 1.927, 6.334], [8.086, 10.448, 8.45], [2.148, 4.614, 10.492], [5.469, 7.909, 13.014], [4.636, 3.764, 13.16], [8.892, 0.479, 15.265], [2.337, 4.432, 24.204], [2.154, 9.882, 17.397], [9.342, 5.877, 22.674], [5.373, 3.296, 20.048], [0.941, 0.958, 18.458], [11.04, 7.144, 19.963], [9.463, 1.012, 20.358], [2.391, 0.744, 20.627], [7.585, 2.042, 22.198], [11.353, 2.197, 20.036], [2.33, 1.989, 24.142], [5.711, 6.119, 20.506], [4.085, 3.284, 23.781], [2.409, 6.122, 20.461], [7.587, 3.291, 23.785], [7.135, 1.712, 18.283], [5.84, 9.683, 24.201], [4.047, 1.69, 20.012], [11.084, 7.284, 22.183], [4.261, 4.588, 16.047], [7.771, 6.428, 18.262], [4.143, 0.473, 18.366], [6.262, -0.037, 18.243], [9.944, 10.02, 18.988], [7.59, 10.011, 22.388], [9.343, 9.689, 24.199], [7.243, 2.431, 20.104], [4.09, 4.755, 22.389], [9.17, 4.426, 16.638], [7.527, 7.225, 19.988], [11.086, 10.01, 22.377], [3.344, 8.454, 17.335], [4.085, 2.034, 22.193], [9.371, 6.058, 20.552], [5.84, 0.626, 22.679], [11.09, 8.538, 23.767], [2.338, 0.623, 22.666], [11.078, 2.038, 22.187], [10.756, 6.386, 18.208], [8.351, 9.958, 17.712], [8.054, 4.033, 19.711], [9.338, 1.996, 24.15], [5.84, 5.874, 22.677], [4.766, 2.655, 16.248], [4.091, 8.537, 23.771], [7.6, 7.29, 22.192], [4.093, 7.283, 22.188], [4.092, 10.007, 22.38], [5.834, 4.435, 24.209], [1.239, 8.936, 19.266], [6.36, 8.664, 19.138], [2.339, 7.241, 24.136], [5.834, 0.687, 20.483], [4.092, 4.908, 19.832], [9.277, 4.981, 18.459], [9.349, 7.246, 24.149], [7.589, 4.762, 22.395], [10.693, 3.582, 18.921], [9.338, 0.63, 22.672], [2.339, 5.869, 22.67], [4.538, 0.883, 15.515], [5.833, 1.992, 24.154], [9.251, 8.487, 20.006], [5.845, 7.242, 24.147], [9.339, 4.44, 24.206], [11.088, 4.756, 22.385], [2.482, 4.752, 15.339], [7.595, 8.539, 23.777], [11.085, 3.286, 23.777], [2.341, 9.683, 24.192], [5.74, 5.543, 15.29], [2.868, 7.791, 12.397], [4.232, 5.26, 17.958], [0.937, 2.767, 16.37], [8.527, 8.33, 15.601], [10.409, 3.648, 14.4], [6.397, 7.458, 16.518], [2.752, 3.253, 19.825], [2.164, 4.145, 12.727], [2.633, 0.517, 15.807], [10.511, 6.384, 15.411], [7.658, 2.794, 15.422], [7.487, 9.358, 13.259], [3.887, 8.472, 19.958], [5.373, 1.298, 13.768], [6.299, 5.571, 12.824]]}, "run_times": ["melt and quench of 2 cells with the learned potential PET-MAD, 64 runs (160 atoms): 2,020 to 5,320 s each on 4 vCPUs (AMD EPYC, Intel Xeon).", "r²SCAN relaxation, 127 runs (160 atoms): 115 to 1,219 s each on 16 vCPUs (AMD EPYC, Intel Xeon).", "HSE06 single point, 4 runs (160 atoms): 393 to 486 s each on 16 vCPUs (AMD EPYC)."]}